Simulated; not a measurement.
{"formula": "YScIn2Te4", "space_group": "P2/m", "property": "relaxed structure and formation energy", "method": {"name": "r²SCAN+rVV10", "program": "our DFT code"}, "notes": ["A learned potential took the relaxation's first steps, and DFT finished it. No distortion of lower symmetry was looked for, except any that an order of spins or orbitals brings, so the crystal may be unstable against one.", "The values with spin–orbit coupling rest on a further run, with no atom moved. All the others leave it out. In our tests on six compounds, our DFT code and VASP differed by 0.01 eV per atom on average in the coupling's effect on the formation energy.", "The hull is built from a list of measured and predicted phases of these elements, in the same method. Most of those were relaxed by a learned potential and then loosely by DFT, which in a few left the potential's cell as it was.", "In our tests the cohesive energies of 22 transition metals missed by 0.4 eV per atom on average, and a compound carries its elements' errors in proportion.", "A label such as In1 counts that element's sites, in the structure's order.", "Our list of phases has no other structure of this formula, so none was compared."], "caution": "Some of these results are doubtful; see the notes after them.", "values": {"formation_energy_eV_per_atom": -1.06, "energy_above_hull_meV_per_atom": 27, "cohesive_energy_eV_per_atom": 4.04, "band_gap_eV": 0.0, "states_at_fermi_level_per_eV_per_atom": 0.07, "unenhanced_sommerfeld_coefficient_mJ_per_K2_per_mol_of_atoms": 0.16, "density_g_per_cm3": 5.73, "volume_Å3_per_atom": 31.63, "magnetic_order": "none", "formation_energy_with_spin_orbit_eV_per_atom": -1.049, "band_gap_with_spin_orbit_eV": 0.0, "states_at_fermi_level_with_spin_orbit_per_eV_per_atom": 0.08, "dimensions_of_bonding": 3, "is_polar": false, "nearest_neighbours_Å": {"Sc–Te": 2.97, "Y–Te": 3.06, "In–Te": 3.3}, "neighbours": {"Y": "6 Te (4 at 3.06 and 2 at 3.07 Å) [YTe₆ octahedron]", "Sc": "6 Te at 2.97 Å [ScTe₆ octahedron]", "In1": "6 Te (2 at 3.38 and 4 at 3.39 Å) [InTe₆ octahedron, angles 78 to 102°]", "In2": "6 Te at 3.30 Å [InTe₆ octahedron, angles 78 to 102°]", "Te1": "2 Sc at 2.97 Å, 1 Y at 3.07 Å and 3 In (1 at 3.30 and 2 at 3.39 Å)", "Te2": "1 Sc at 2.97 Å, 2 Y at 3.06 Å and 3 In (2 at 3.30 and 1 at 3.38 Å)"}, "lowest_mixture_of_other_formulas": [{"formula": "Sc2Te3", "space_group": "Fddd", "share_of_atoms": 0.312, "formation_energy_eV_per_atom": -1.442, "structure_is_from": "the Materials Project"}, {"formula": "Y2Te3", "space_group": "Fddd", "share_of_atoms": 0.312, "formation_energy_eV_per_atom": -1.685, "structure_is_from": "the Materials Project"}, {"formula": "In4Te3", "space_group": "Pnnm", "share_of_atoms": 0.292, "formation_energy_eV_per_atom": -0.377, "structure_is_from": "the Materials Project"}, {"formula": "In", "share_of_atoms": 0.083}], "energy_above_that_mixture_meV_per_atom": 27}, "structure": {"cell": {"a": 7.435, "b": 4.287, "c": 8.314, "beta": 107.25}, "sites": [["Y", "1a", 0, 0, 0], ["Sc", "1e", 0.5, 0.5, 0], ["In", "1f", 0, 0.5, 0.5], ["In", "1g", 0.5, 0, 0.5], ["Te", "2m", 0.2725, 0, 0.786], ["Te", "2n", 0.2504, 0.5, 0.2202]], "relaxed_in": "r²SCAN+rVV10", "before_relaxation": {"source": "a calculated one from the Alexandria database", "space_group": "P2/m", "cell": {"a": 7.496, "b": 4.324, "c": 8.416, "beta": 107.18}, "sites": [["Y", "1a", 0, 0, 0], ["Sc", "1e", 0.5, 0.5, 0], ["In", "1f", 0, 0.5, 0.5], ["In", "1g", 0.5, 0, 0.5], ["Te", "2m", 0.2736, 0, 0.7884], ["Te", "2n", 0.2499, 0.5, 0.2179]]}}, "notes_on_the_results": {"notes": ["The states at the Fermi level are averaged over about 0.1 eV. Its bands overlap so little that this average may be what gives it most of them, so they and the Sommerfeld coefficient are only rough.", "Through its 6 Te, Y shares edges with 2 Y, 4 Sc and 6 In, and corners with 6 In. Through its 6 Te, Sc shares edges with 4 Y, 2 Sc and 6 In, and corners with 6 In. Through its 6 Te, In1 shares edges with 4 Y, 2 Sc and 6 In, and corners with 6 Sc. Through its 6 Te, In2 shares edges with 2 Y, 4 Sc and 6 In, and corners with 6 Y.", "The formation energy is relative to hcp Y (ferromagnetic in r²SCAN+rVV10, unlike the real metal; the moments lower that metal by about 40 meV per Y atom), hcp Sc (ferromagnetic in r²SCAN+rVV10, unlike the real metal; the moments lower that metal by about 40 meV per Sc atom), fcc In and trigonal Te.", "No lower state came from starting with parallel spins.", "It has no gap, as the valence and conduction bands overlap, by at least 0.19 eV.", "With spin–orbit coupling it has no gap, as the valence and conduction bands overlap by at least 0.19 eV. Without it there is none, as they overlap by at least 0.19 eV. The two overlaps come from different k-points, so a change in them needn't all be the coupling's.", "Its bands, in r²SCAN+rVV10, touch or overlap only slightly, and that functional can close a real gap."], "on_the_method": {"known_error": "On compounds with a large volume per atom in our tests, it missed measured formation enthalpies by 0.06 eV per atom and volumes by 1.7% on average. Its competing phases and elements may have used any of our builds. Put on one zero, their energies agreed within 0.13 meV per atom in nine of ten, but about one magnetic run in fifty ended in another state."}}, "run_times": {"relaxation_and_ground_state": ["The learned potential PET-MAD, first guess at the structure, which DFT may not use (8 atoms): 10 s on 4 vCPUs (Intel Xeon).", "Our DFT code, r²SCAN+rVV10 single point, 2 runs (8 atoms): 11 s (140 k-points, light settings) and 12 s (36 k-points, spin-polarised) on 4 vCPUs (AMD EPYC).", "Our DFT code, r²SCAN+rVV10 single point, 2 runs (8 atoms, 140 k-points, spin-polarised, light settings): 9 to 10 s each on 16 vCPUs (AMD EPYC).", "Our DFT code, r²SCAN+rVV10 relaxation, 2 runs (8 atoms): 15 s (160 k-points, 6 steps) and 23 s (336 k-points, 5 steps) on 16 vCPUs (AMD EPYC).", "Our DFT code, r²SCAN+rVV10 single point with band energies, 3 runs (8 atoms, 168 k-points): from 8 s (bands at 25 k-points) to 15 s (bands at 270 k-points) on 16 vCPUs (AMD EPYC), summing to 33 s.", "Our DFT code, r²SCAN+rVV10 single point with density of states (8 atoms, 72 k-points, 576-point k-mesh for the density of states): 13 s on 16 vCPUs (AMD EPYC).", "Our DFT code, r²SCAN+rVV10+SOC single point with density of states (8 atoms, 72 k-points, 576-point k-mesh for the density of states): 99 s on 16 vCPUs (AMD EPYC).", "Our DFT code, r²SCAN+rVV10+SOC single point with band energies (8 atoms, 72 k-points, bands at 14 k-points): 11 s on 16 vCPUs (AMD EPYC).", "Together these used 59 vCPU-minutes."]}}